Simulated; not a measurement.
{"material": "amorphous Al₀.₈Sc₀.₂O₁.₅ on GaAs", "family": "amorphous insulators on silicon, germanium and other cubic channels", "design": {"channel": "GaAs", "host": "Al", "guest": "Sc", "share": 0.2, "nitrogen": 0}, "what": "one cell of amorphous Al₀.₈Sc₀.₂O₁.₅", "formula": "Al40Sc10O75", "method": "Quenched from the melt with the learned potential PET-MAD, which also gave the vibrations, and relaxed with its cell in r²SCAN (our DFT code). The gap with vibrations is from one snapshot, so its difference from the gap at rest is noisy. A gap is at Γ. It passes over one filled level for every 20 anions, and up to as many empty ones that are spread over fewer than ten atoms. Our DFT code is version 0.2.0, and VASP is version 6.6.1, in our patched build r10. PET-MAD gives forces in two ways, as the gradient of its energy and by a quicker direct prediction, which needn't agree with it. This cell was quenched with the gradient, and the glasses in the method's own check against measurements with the direct forces. The optical permittivity is from r²SCAN in VASP.", "check_against_measurements": {"summary": "This method failed its check, against internal photoemission from one group on 12 channels and photoemission from seven groups on silicon. Between channels, a change in the insulator's conduction edge over the channel's valence edge was 0.68 eV off (root mean square), where 0.5 was allowed and predicting no change gives 0.70. A change of insulator was 0.69 eV off for electrons, against 0.64, and 0.87 for holes, against 0.92. Without silica, both were about twice as far off as predicting no change. Against internal photoemission, the conduction edges of insulators other than silica lay 0.5 eV too low on silicon, on average, and 0.5 eV too high on germanium. Barriers for holes were 0.7 eV too high on average, and Al₂O₃'s and HfO₂'s on silicon 0.9 to 2.3 eV too high. Nine of the alloy channels weren't compared, SiGe among them. The channel's gap, which the barrier for electrons subtracts, is unchecked, as are the density, the permittivity and the bonds.", "properties": {}}, "caveats": ["By our own rule, a cell is partly crystallised if its cations' strongest Bragg peak is over half a perfect crystal's. Glassy ones have 0.15 to 0.4 of it, and some lie between.", "The hybrid's gaps of these glasses can miss those of real films by about 2 eV either way. Silica's is 9.9 eV against a measured 8.9 (Afanas'ev and Stesmans, 2000)."], "quench_ps": 14.1, "partly_crystallised": false, "density_g_cm3": 3.173, "optical_permittivity_zz": 2.999, "gap_ev": {"r2scan": 4.435, "hse06": 5.501, "dielectric_dependent_pbe0": 7.074, "dielectric_dependent_pbe0_with_vibrations": 6.792}, "cations": {"Al": {"anions_around": 4.525, "median_bond_angstrom": 1.809}, "Sc": {"anions_around": 6.2, "median_bond_angstrom": 2.125}}, "largest_force_left_ev_angstrom": 0.046, "structure_from_learned_potential": {"lattice_angstrom": [[11.27, 0.0, 0.0], [0.0, 11.27, 0.0], [0.0, 0.0, 11.27]], "sites_fractional": [["Al", 0.5808, 0.8924, 0.3083], ["O", 0.8472, 0.4315, 0.1194], ["O", 0.6766, 0.5868, 0.6376], ["O", 0.1316, 0.6919, 0.1255], ["Al", 0.5964, 0.523, 0.9509], ["O", 0.7076, 0.8105, 0.2897], ["O", 0.0845, 0.921, 0.7315], ["Al", 0.5552, 0.4891, 0.6076], ["O", 0.9384, 0.247, 0.5818], ["Sc", 0.8234, 0.1163, 0.5985], ["Al", 0.9807, 0.7531, 0.4979], ["O", 0.8536, 0.7449, 0.5964], ["O", 0.4376, 0.1904, 0.5578], ["Al", 0.5567, 0.3518, 0.3571], ["O", 0.2302, 0.2882, 0.372], ["Al", 0.63, 0.7226, 0.1675], ["O", 0.4721, 0.2065, 0.8293], ["O", 0.2873, 0.5383, 0.4319], ["O", 0.242, 0.5596, 0.9201], ["O", 0.7164, 0.8231, 0.0693], ["O", 0.9652, 0.4136, 0.8672], ["Al", 0.1527, 0.3392, 0.0388], ["O", 0.9444, 0.8383, 0.3738], ["Sc", 0.4454, 0.5963, 0.3401], ["O", 0.6009, 0.3582, 0.6865], ["Al", 0.103, 0.9822, 0.8939], ["O", 0.0343, 0.1288, 0.8476], ["O", 0.8645, 0.9806, 0.2222], ["Al", 0.5303, 0.2138, 0.6824], ["O", 0.8948, 0.6293, 0.9833], ["Al", 0.9824, 0.3793, 0.1906], ["Al", 0.5126, 0.0759, 0.9406], ["O", 0.6848, 0.385, 0.269], ["Al", 0.3967, 0.4544, 0.1261], ["Al", 0.8592, 0.8015, 0.2451], ["O", 0.5713, 0.8163, 0.6671], ["Al", 0.3799, 0.8564, 0.1084], ["Al", 0.3219, 0.6041, 0.5675], ["O", 0.912, 0.912, 0.9146], ["O", 0.4826, 0.9683, 0.8312], ["Al", 0.4612, 0.8491, 0.5589], ["Al", 0.9863, 0.1024, 0.1424], ["Al", 0.9889, 0.6263, 0.1179], ["O", 0.2464, 0.0552, 0.8394], ["O", 0.2415, 0.8915, 0.1891], ["Al", 0.108, 0.8509, 0.088], ["O", 0.1151, 0.8131, 0.5534], ["Al", 0.1683, 0.1959, 0.7886], ["O", 0.2431, 0.2828, 0.9163], ["Al", 0.781, 0.3405, 0.3843], ["O", 0.2138, 0.615, 0.6787], ["O", 0.4913, 0.801, 0.2132], ["O", 0.6012, 0.0325, 0.2379], ["O", 0.6321, 0.0989, 0.6426], ["Sc", 0.9112, 0.8312, 0.7472], ["O", 0.5244, 0.4682, 0.4601], ["Al", 0.4004, 0.2867, 0.9468], ["O", 0.4387, 0.4097, 0.2666], ["Al", 0.866, 0.475, 0.9678], ["O", 0.3031, 0.7986, 0.7548], ["O", 0.3682, 0.7455, 0.9993], ["O", 0.4869, 0.2083, 0.3141], ["Al", 0.9159, 0.9988, 0.373], ["O", 0.75, 0.7766, 0.8264], ["Al", 0.1842, 0.4353, 0.3918], ["O", 0.7744, 0.055, 0.4356], ["Al", 0.116, 0.9753, 0.5792], ["Al", 0.2049, 0.0198, 0.2799], ["O", 0.4083, 0.7175, 0.4948], ["O", 0.0823, 0.3914, 0.5001], ["O", 0.2253, 0.0235, 0.4393], ["O", 0.4263, 0.5468, 0.671], ["O", 0.6104, 0.6067, 0.2794], ["O", 0.0517, 0.0772, 0.2942], ["O", 0.9512, 0.798, 0.1138], ["O", 0.0638, 0.4705, 0.0724], ["O", 0.3642, 0.9627, 0.6198], ["O", 0.9827, 0.6012, 0.5017], ["O", 0.4536, 0.9862, 0.0653], ["O", 0.8607, 0.6327, 0.228], ["O", 0.4824, 0.1976, 0.0501], ["Sc", 0.733, 0.0066, 0.1065], ["Al", 0.338, 0.2685, 0.2663], ["O", 0.6713, 0.0494, 0.9275], ["Sc", 0.0726, 0.2132, 0.4699], ["Al", 0.9577, 0.3302, 0.7193], ["Al", 0.7362, 0.5225, 0.2058], ["O", 0.5497, 0.6294, 0.8494], ["O", 0.0805, 0.0099, 0.0617], ["O", 0.8239, 0.9936, 0.7225], ["Sc", 0.6507, 0.9535, 0.7637], ["Sc", 0.1041, 0.5222, 0.8026], ["O", 0.1825, 0.1316, 0.6245], ["O", 0.9859, 0.0346, 0.5148], ["O", 0.924, 0.3102, 0.3317], ["O", 0.5229, 0.9357, 0.4431], ["O", 0.666, 0.2699, 0.4581], ["O", 0.3485, 0.5909, 0.1683], ["O", 0.8578, 0.4558, 0.6782], ["O", 0.2875, 0.3427, 0.1256], ["O", 0.8538, 0.1306, 0.0568], ["Al", 0.3403, 0.9479, 0.7783], ["Al", 0.8321, 0.5799, 0.5788], ["O", 0.0265, 0.6888, 0.7738], ["O", 0.7216, 0.447, 0.8955], ["Sc", 0.5988, 0.1071, 0.4446], ["O", 0.8184, 0.2439, 0.7702], ["Al", 0.3177, 0.0946, 0.5472], ["O", 0.6561, 0.5887, 0.0757], ["Al", 0.2569, 0.6471, 0.0519], ["Al", 0.8413, 0.7825, 0.9798], ["Al", 0.9702, 0.469, 0.423], ["Al", 0.7414, 0.3803, 0.7553], ["O", 0.3142, 0.1165, 0.2218], ["O", 0.1569, 0.842, 0.9411], ["O", 0.0641, 0.481, 0.294], ["O", 0.1159, 0.3392, 0.7326], ["O", 0.4674, 0.4322, 0.9859], ["Al", 0.4681, 0.1031, 0.1782], ["O", 0.8139, 0.4778, 0.4502], ["Sc", 0.8616, 0.0973, 0.8823], ["O", 0.0523, 0.252, 0.1245], ["Al", 0.151, 0.7648, 0.7107], ["Al", 0.6425, 0.6986, 0.7427], ["Sc", 0.3676, 0.6493, 0.8241]]}, "structure_after_r2scan": {"lattice_angstrom": [[11.176, -0.072, 0.099], [-0.072, 11.281, 0.011], [0.099, 0.011, 11.329]], "sites_fractional": [["Al", 0.5787, 0.8903, 0.3102], ["O", 0.8481, 0.4338, 0.1193], ["O", 0.6788, 0.5852, 0.6402], ["O", 0.132, 0.6942, 0.122], ["Al", 0.5964, 0.5245, 0.9515], ["O", 0.7071, 0.8123, 0.2855], ["O", 0.0868, 0.9215, 0.7292], ["Al", 0.5554, 0.4888, 0.6081], ["O", 0.9387, 0.245, 0.586], ["Sc", 0.8216, 0.1148, 0.5977], ["Al", 0.9815, 0.7534, 0.4935], ["O", 0.8546, 0.7439, 0.5949], ["O", 0.4381, 0.1916, 0.5597], ["Al", 0.5531, 0.3518, 0.3606], ["O", 0.2292, 0.2866, 0.3732], ["Al", 0.6299, 0.7224, 0.1665], ["O", 0.474, 0.2057, 0.8315], ["O", 0.2881, 0.5369, 0.4339], ["O", 0.2424, 0.5611, 0.9179], ["O", 0.7173, 0.8216, 0.0661], ["O", 0.9655, 0.4122, 0.869], ["Al", 0.1543, 0.3381, 0.0393], ["O", 0.945, 0.839, 0.371], ["Sc", 0.444, 0.5976, 0.3414], ["O", 0.6011, 0.3587, 0.6865], ["Al", 0.0973, 0.9833, 0.8928], ["O", 0.0321, 0.1308, 0.8459], ["O", 0.8653, 0.9818, 0.2212], ["Al", 0.5305, 0.2135, 0.6833], ["O", 0.8965, 0.6289, 0.9823], ["Al", 0.9834, 0.3808, 0.1902], ["Al", 0.5112, 0.0756, 0.9418], ["O", 0.6824, 0.3866, 0.2706], ["Al", 0.3991, 0.4521, 0.1287], ["Al", 0.8608, 0.803, 0.243], ["O", 0.5703, 0.8148, 0.67], ["Al", 0.3799, 0.8548, 0.1096], ["Al", 0.3227, 0.6015, 0.5686], ["O", 0.9182, 0.9128, 0.9103], ["O", 0.4781, 0.9676, 0.8346], ["Al", 0.4597, 0.8483, 0.5633], ["Al", 0.9847, 0.1006, 0.1427], ["Al", 0.9886, 0.6277, 0.115], ["O", 0.2444, 0.0597, 0.8372], ["O", 0.2399, 0.8918, 0.1895], ["Al", 0.1107, 0.8536, 0.0846], ["O", 0.1145, 0.8135, 0.5515], ["Al", 0.1692, 0.1978, 0.7886], ["O", 0.2434, 0.284, 0.916], ["Al", 0.778, 0.3427, 0.3839], ["O", 0.21, 0.6136, 0.6758], ["O", 0.4892, 0.7996, 0.2149], ["O", 0.6, 0.0314, 0.2412], ["O", 0.6309, 0.0977, 0.6433], ["Sc", 0.9123, 0.8334, 0.7427], ["O", 0.523, 0.4687, 0.462], ["Al", 0.4009, 0.2856, 0.9491], ["O", 0.4362, 0.4088, 0.2696], ["Al", 0.8647, 0.4751, 0.9675], ["O", 0.3035, 0.7971, 0.7513], ["O", 0.3688, 0.7449, 0.0008], ["O", 0.4865, 0.2078, 0.3149], ["Al", 0.917, 0.9995, 0.372], ["O", 0.7527, 0.7762, 0.826], ["Al", 0.1853, 0.4342, 0.3912], ["O", 0.775, 0.057, 0.4338], ["Al", 0.1161, 0.9751, 0.5773], ["Al", 0.2042, 0.0186, 0.2819], ["O", 0.4085, 0.7174, 0.4961], ["O", 0.0803, 0.3926, 0.4998], ["O", 0.2274, 0.0218, 0.4399], ["O", 0.4266, 0.5484, 0.6723], ["O", 0.61, 0.608, 0.2797], ["O", 0.0523, 0.0762, 0.294], ["O", 0.9517, 0.8, 0.1102], ["O", 0.0686, 0.4706, 0.0721], ["O", 0.3637, 0.964, 0.6222], ["O", 0.9839, 0.6022, 0.496], ["O", 0.4569, 0.9846, 0.0683], ["O", 0.8611, 0.634, 0.227], ["O", 0.4829, 0.1967, 0.051], ["Sc", 0.731, 0.0034, 0.1059], ["Al", 0.3378, 0.2664, 0.2663], ["O", 0.6706, 0.0473, 0.928], ["Sc", 0.0753, 0.2145, 0.4759], ["Al", 0.9588, 0.329, 0.7219], ["Al", 0.735, 0.5232, 0.2061], ["O", 0.5512, 0.6304, 0.8511], ["O", 0.0799, 0.0112, 0.06], ["O", 0.8223, 0.9941, 0.7232], ["Sc", 0.6473, 0.9535, 0.7646], ["Sc", 0.1027, 0.524, 0.8028], ["O", 0.1812, 0.1329, 0.6225], ["O", 0.9853, 0.0324, 0.5142], ["O", 0.9217, 0.3142, 0.331], ["O", 0.5241, 0.9336, 0.4463], ["O", 0.6626, 0.2702, 0.4587], ["O", 0.3478, 0.5876, 0.1682], ["O", 0.8626, 0.4565, 0.6788], ["O", 0.2893, 0.3387, 0.1254], ["O", 0.8528, 0.1273, 0.056], ["Al", 0.335, 0.9476, 0.7811], ["Al", 0.835, 0.579, 0.5789], ["O", 0.025, 0.6899, 0.7738], ["O", 0.7215, 0.4492, 0.8949], ["Sc", 0.5985, 0.1063, 0.443], ["O", 0.8153, 0.2458, 0.7727], ["Al", 0.3185, 0.0939, 0.5482], ["O", 0.6544, 0.5876, 0.077], ["Al", 0.2579, 0.6424, 0.0526], ["Al", 0.8451, 0.7831, 0.9765], ["Al", 0.9701, 0.4682, 0.4209], ["Al", 0.7412, 0.3827, 0.7552], ["O", 0.3142, 0.1151, 0.2222], ["O", 0.1618, 0.8484, 0.9383], ["O", 0.0681, 0.4794, 0.293], ["O", 0.118, 0.3392, 0.7313], ["O", 0.4686, 0.4311, 0.9875], ["Al", 0.4693, 0.1022, 0.1792], ["O", 0.8127, 0.4772, 0.4526], ["Sc", 0.8584, 0.0998, 0.881], ["O", 0.0498, 0.2519, 0.1245], ["Al", 0.1509, 0.7639, 0.7064], ["Al", 0.6452, 0.6985, 0.7426], ["Sc", 0.3699, 0.6521, 0.8247]]}, "run_times": ["r²SCAN and HSE06 on the channel's crystal in our DFT code (8 atoms): 46 s on 16 vCPUs (Intel Xeon).", "melt and quench of the insulator on the channel with PET-MAD, 10 runs (250 atoms): 623 to 1,320 s each on 16 vCPUs (AMD EPYC, Intel Xeon).", "r²SCAN relaxation of the stack in our DFT code, 10 runs (250 atoms): 153 to 406 s each on 16 vCPUs (AMD EPYC, Intel Xeon).", "melt, quench and vibrations of the glass with PET-MAD, on its energy's gradient, 6 runs (125 atoms): 2,497 to 2,616 s each on 4 vCPUs (Intel Xeon).", "r²SCAN relaxation of the glass in our DFT code, 6 runs (125 atoms): 159 to 371 s each on 16 vCPUs (Intel Xeon).", "levels of the glass in our DFT code, once with HSE06 and twice with dielectric-dependent PBE0, 6 runs (125 atoms): 276 to 1,041 s each on 16 vCPUs (Intel Xeon)."]}